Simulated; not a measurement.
{"formula": "Cu2VO5", "space_group": "Pnnm", "property": "Bader charges", "method": {"name": "r²SCAN, with Bader's analysis of the density", "program": "our DFT code", "known_error": "In our tests on over 100 crystals, our DFT code's and VASP's mean charges of an element differed by 0.01 e in the median, and by about 0.3 e at most, in perchlorates, where our DFT code's match a calculation with all the electrons."}, "notes": ["Sites are numbered by element in the order of the structure's list, and are given only where an element's atoms differ by 0.05 e or more.", "A Bader charge is not an oxidation state: in a salt it's usually smaller, and in an alloy it also counts how the atoms share the space.", "Our own script averages the atoms' charges, and gives any maximum of the density on a bond between two like atoms of a non-metal or metalloid to those atoms.", "The remaining notes are on the crystal's structure and ground state.", "r²SCAN can choose the wrong magnetic order, or give one to a crystal that really has none."], "caution": "The crystal's structure or ground state is in some doubt; see the notes after the results.", "structure": {"cell": {"a": 8.072, "b": 9.13, "c": 5.629}, "sites": [["Cu", "4e", 0, 0, 0.248], ["Cu", "4g", 0.3557, 0.1005, 0], ["V", "4g", 0.2685, 0.7449, 0], ["O", "4g", 0.1259, 0.07, 0], ["O", "4g", 0.3705, 0.5712, 0], ["O", "4g", 0.4069, 0.8947, 0], ["O", "8h", 0.1501, 0.7548, 0.2415]], "relaxed_in": "r²SCAN", "starting_structure": "a calculated one from the Alexandria database"}, "values": {"mean_charges_e": {"Cu": 1.34, "V": 2.25, "O": -0.99}, "charges_of_unlike_sites_e": {"O1": -0.91, "O2": -1.03, "O3": -1.04, "O4": -0.97}, "mean_basin_volumes_Å3": {"Cu": 9.5, "V": 7.6, "O": 14.3}}, "ground_state": {"method": "r²SCAN", "program": "our DFT code", "energy_above_hull_meV_per_atom": 53, "magnetic_order": "antiferromagnetic"}, "notes_on_the_results": {"notes": ["The basins leave out 6% of the cell, where the density is under 0.001 electrons per bohr³.", "The remaining notes are on the crystal's structure and ground state.", "Without a U, the gap in r²SCAN of a compound with moments on an open d shell can be several times too narrow."]}, "run_times": {"this_property": ["Our DFT code, r²SCAN single point with Bader charges (32 atoms, 90 k-points, spin-polarised): 2.2 min on 16 vCPUs (AMD EPYC)."]}}